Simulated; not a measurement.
{"formula": "KGaSe3", "space_group": "P1", "property": "Bader charges", "method": {"name": "r²SCAN+rVV10, with Bader's analysis of the density", "program": "our DFT code", "known_error": "In our tests on over 100 crystals, our DFT code's and VASP's mean charges of an element differed by 0.01 e in the median, and by about 0.3 e at most, in perchlorates, where our DFT code's match a calculation with all the electrons."}, "notes": ["Sites are numbered by element in the order of the structure's list, and are given only where an element's atoms differ by 0.05 e or more.", "A Bader charge is not an oxidation state: in a salt it's usually smaller, and in an alloy it also counts how the atoms share the space.", "Our own script averages the atoms' charges, and gives any maximum of the density on a bond between two like atoms of a non-metal or metalloid to those atoms.", "The remaining notes are on the crystal's structure and ground state.", "The gap in r²SCAN+rVV10 is typically 20 to 30% too narrow, by our tests."], "caution": "The crystal's structure or ground state is in some doubt; see the notes after the results.", "values": {"mean_charges_e": {"K": 0.83, "Ga": 1.06, "Se": -0.63}, "charges_of_unlike_sites_e": {"Se1": -0.49, "Se2": -0.49, "Se3": -0.91, "Se4": -0.46, "Se5": -0.54, "Se6": -0.89}, "mean_basin_volumes_Å3": {"K": 22.9, "Ga": 14.2, "Se": 35.9}}, "structure": {"cell": {"a": 6.899, "b": 7.124, "c": 7.405, "alpha": 112.32, "beta": 107.38, "gamma": 105.49}, "sites": [["K", "1a", 0, 0, 0], ["K", "1a", 0.4832, 0.7426, 0.3916], ["Ga", "1a", 0.3926, 0.2942, 0.6684], ["Ga", "1a", 0.902, 0.365, 0.6146], ["Se", "1a", 0.1759, 0.6972, 0.661], ["Se", "1a", 0.4733, 0.6782, 0.9076], ["Se", "1a", 0.5194, 0.269, 0.3945], ["Se", "1a", 0.6236, 0.207, 0.9113], ["Se", "1a", 0.9645, 0.4875, 0.9902], ["Se", "1a", 0.9961, 0.0556, 0.4812]], "relaxed_in": "r²SCAN+rVV10", "starting_structure": "a calculated one from the Alexandria database"}, "ground_state": {"method": "r²SCAN+rVV10", "program": "our DFT code", "energy_above_hull_meV_per_atom": 34, "magnetic_order": "none"}, "notes_on_the_results": {"notes": ["The remaining notes are on the crystal's structure and ground state.", "Learned potentials relaxed some other structures of this formula and put them higher, and DFT didn't calculate them, so one may still be lower."]}, "run_times": {"this_property": ["Our DFT code, r²SCAN+rVV10 single point with Bader charges (10 atoms, 150 k-points): 15 s on 16 vCPUs (AMD EPYC)."]}}